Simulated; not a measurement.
{"formula": "Bi3Cu2Sb3O14", "space_group": "R-3m", "property": "magnetic moments under pressure", "method": {"name": "r²SCAN, from cells of slightly less and more volume with the shape and atoms relaxed, at 0 K", "program": "dft", "known_error": "In our tests of r²SCAN on three strongly magnetic metals, the net moment's fall with pressure was within 12% of the measured one in two of them, but three times too small in YFe₂, and in 29 crystals whose d ln m/d ln V was 1 or more, another meta-GGA found no magnetic order in half, and typically differed by a factor of two in the rest."}, "notes": ["The values leave out spin–orbit coupling.", "The remaining notes are on the crystal's structure and ground state.", "r²SCAN binds monovalent Cu in oxides too weakly against divalent Cu and the metal, by about 0.1 eV for each Cu atom in our test against measurement. So it makes Cu₂O unstable against CuO and Cu, though the real one is stable.", "Without a U, r²SCAN can turn an insulating oxide or halide with moments into a metal.", "r²SCAN can give a metal moments that are too large, or that the real one lacks, and can choose the wrong order."], "caution": "Some of these results are doubtful; see the notes after them.", "structure": {"cell": {"a": 7.442, "c": 17.471}, "sites": [["Bi", "9d", 0.5, 0, 0.5], ["Cu", "3a", 0, 0, 0], ["Cu", "3b", 0, 0, 0.5], ["Sb", "9e", 0.5, 0, 0], ["O", "6c", 0, 0, 0.1079], ["O", "18h", 0.1313, 0.8687, 0.6881], ["O", "18h", 0.1424, 0.8576, 0.4436]], "relaxed_in": "r²SCAN", "starting_structure": "a calculated one from the Materials Project"}, "values": {"log_moment_slope_with_log_volume": 0.01, "hydrostatic_bulk_modulus_GPa": 171}, "ground_state": {"method": "r²SCAN", "program": "dft", "energy_above_hull_meV_per_atom": 55, "magnetic_order": "ferromagnetic", "kind_of_order_is_decided_in_this_method": false}, "notes_on_the_results": {"notes": ["With 2% less and more volume (steps of 0.02 in ln V), and the shape and atoms relaxed, in the same magnetic order, the pressure changes by +3.57 and −3.25 GPa, which is a bulk modulus of 171 GPa. Each 1% of volume changes a by 0.36% and c by 0.28%.", "The integral of the spin density's size, which is 0.10 μB per atom, changes by −0.03% when squeezed and by +0.02% when stretched, so d ln m/d ln V is 0.01. The net moment doesn't change.", "Its elastic constants didn't settle whether the structure is mechanically stable, and these results are for it with its symmetry kept.", "The remaining notes are on the crystal's structure and ground state.", "The magnetic order is undecided, since the lowest states are too close to rank with confidence.", "A distortion to a lower symmetry strains the crystal by up to 1.3% and shifts atoms by up to 0.09 Å, which is averaged out in the structure that is given.", "The ground state's Fermi level lies about 0.3 eV above a gap of about 0.4 eV, with 1 electron between them for every 22 atoms, and about 1.0 eV below a gap of about 1.4 eV, with 2 holes between them for every 22 atoms."]}, "run_times": {"this_property": ["r²SCAN relaxation in a fixed cell, 7 runs (22 atoms, 7×7×7 k-mesh, spin-polarised): from 55 s (1 step) to 2.2 min (5 steps) on 16 vCPUs (AMD EPYC), summing to 11 min."]}}